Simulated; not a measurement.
{"formula": "ScNi2", "space_group": "Fd-3m", "property": "relaxed structure and ground state", "method": {"name": "r²SCAN+D3", "program": "dft", "in_general": "The crystal is relaxed with density functional theory in a plane-wave PAW code, using r²SCAN+D3, with spin. That is r²SCAN, a meta-GGA functional, with the D3(BJ) correction for dispersion forces. DFT starts from a learned potential's guess (PET-MAD or PET-OMat) where that lies near the starting structure, and from the starting structure too where the guess goes far. A few collinear magnetic orders are tried wherever a moment survives, and the relaxation keeps the starting symmetry unless such an order lowers it. All this is at 0 K, for perfectly ordered crystals, without zero-point energy, spin–orbit coupling or a Hubbard U. D3 adds an attraction between pairs of atoms, whose strength goes by their elements and their numbers of neighbours. It is used with Becke–Johnson damping and without its three-body term. D4 has one, but its pair terms differ too, since they depend on charges and have other fitted numbers. In the binding between layers, chains or molecules, that difference outweighed the triples in about half of 38 crystals that we compared. For some elements the pairs' strength can change abruptly with the number of neighbours, which put steps of up to 75 meV per atom in the energies of their measured crystals as we scaled the cells. Such steps turned up with Cr, Mn, Fe, Co, Ni, Ge, Mo, Tc, Ru, Pd, In, Sn, W, Re, Tl and Pb, though seldom with some of them."}, "notes": ["The dispersion term of r²SCAN+D3 can change abruptly with an atom's number of neighbours. As we scaled measured crystals' cells, this put steps of up to 15 meV per atom in the energies of some with Ni. We didn't check this crystal or its elements' references for such a step. One could make its cell and energy wrong."], "values": {"volume_Å3_per_atom": 13.15, "density_g_per_cm3": 6.83, "formation_energy_eV_per_atom": -0.502, "band_gap_eV": 0.0, "magnetic_order": "none"}, "structure": {"origin_choice": 2, "cell": {"a": 6.809}, "sites": [["Sc", "8a", 0.125, 0.125, 0.125], ["Ni", "16d", 0.5, 0.5, 0.5]], "relaxed_in": "r²SCAN+D3", "starting_structure": "a measured one from the Crystallography Open Database", "before_relaxation": {"space_group": "Fd-3m", "origin_choice": 2, "cell": {"a": 6.906}, "sites": [["Sc", "8a", 0.125, 0.125, 0.125], ["Ni", "16d", 0.5, 0.5, 0.5]]}}, "measured": ["Measured at an unlisted temperature: a = 6.906 Å (Izvestiya Akademii Nauk SSSR, Metally, page 203, 1984; COD 1522484). The relaxed volume is 4.2% smaller."], "notes_on_the_results": {"notes": ["Relaxed ScNi₂: space group Fd-3m, 6 atoms in the primitive cell, 13.15 Å³ per atom, 6.83 g/cm³", "Neighbours: Sc has 12 Ni at 2.82 Å and 4 Sc at 2.95 Å. Ni has 6 Ni at 2.41 Å and 6 Sc at 2.82 Å [icosahedron].", "Formation energy: −0.502 eV per atom, from hcp Sc (space group P6_3/mmc, ferromagnetic in r²SCAN+D3, unlike the real metal; the moments lower it by about 40 meV per atom) and ferromagnetic fcc Ni (space group Fm-3m).", "Magnetism: no moments. No lower state came from starting with parallel spins. The first, coarse run had moments, which died in the relaxation.", "Band gap (r²SCAN+D3): none, so it is a metal. The density of states at the Fermi level, averaged over about 0.1 eV, is 0.61 per eV per atom."]}, "run_times": {"this_calculation": ["r²SCAN+D3 single point, 5 runs (6 atoms): from 3 s (432 k-points, light settings) to 5 s (10×10×10 k-mesh) on 4 vCPUs (AMD EPYC), summing to 22 s.", "r²SCAN+D3 relaxation, 2 runs (6 atoms, 8×8×8 k-mesh, spin-polarised, 6 steps): 10 to 15 s each on 4 vCPUs (AMD EPYC).", "r²SCAN+D3 single point with band energies (6 atoms, 8×8×8 k-mesh, bands at 108 k-points): 6 s on 4 vCPUs (AMD EPYC).", "s-dftd3, D3 dispersion energies at several volumes (6 atoms): 2 s on 4 vCPUs (AMD EPYC).", "Together these used 3.7 vCPU-minutes."]}}